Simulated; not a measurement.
{"formula": "Ba2Ir3InSn4", "space_group": "P-4m2", "property": "orbital make-up of the electronic states", "method": {"name": "r²SCAN, with Löwdin's projections of the states", "program": "our DFT code", "known_error": "In our tests on 61 crystals, our DFT code and VASP agreed within 0.05 eV on a centre and 1 point on a share nine times in ten, but another choice of orbitals often changes a share by 10 to 60% of itself, and typically moves a centre by 0.1 eV, or by 0.3 for an early metal's d and 0.7 for a metal's p."}, "notes": ["Our DFT code projects the states on free atoms' orbitals, made orthogonal by Löwdin's method, and our own script averages over energy, so counts and shares are approximate.", "A shell's centre is the mean energy of the middle 80% of its filled states, over all its element's atoms, and its marks are the means around their 10% and 90% points. Its count includes its share of the bonds, so a formally empty shell has one too.", "Energies are from the Fermi level, and states are counted down to −12 eV, or −17 for Ba 5p, In 5s, In 5p, Sn 5s and Sn 5p. A shell may have gaps between its marks, so its centre is a mean and needn't be a level. Weight in a distant band can pull a mark far out, and the centre too.", "Densities of states are of both spins, and are converged to about 5%, except beside narrow peaks and in dips. Those at the Fermi level are averaged over about 0.1 eV, so beside a steep edge they take in its tail.", "The rest of the states lies in shells that aren't named, such as most elements' outer s, or in no orbital, as between the atoms. Most metals' empty p shells aren't projected on, so their neighbours' counts and shares take in part of that weight.", "The empty d shell of Ba is projected on for the shares, and not for the counts.", "The d shell of Ba is wide enough to take in part of the neighbours' states, so its weight at the Fermi level can be too high.", "These states are calculated without spin–orbit coupling, which would split Ba 5p, In 5p, Ir 5d and Sn 5p."], "values": {"filled_shells": {"Ba 5p": {"electrons_per_atom": 6.0, "centre_eV": -13.3, "lower_mark_eV": -13.4, "upper_mark_eV": -12.3}, "Ir 5d": {"electrons_per_atom": 8.3, "centre_eV": -2.09, "lower_mark_eV": -3.8, "upper_mark_eV": -0.7}, "In 5s": {"electrons_per_atom": 1.1, "centre_eV": -6.22, "lower_mark_eV": -9.3, "upper_mark_eV": -1.7}, "In 5p": {"electrons_per_atom": 2.2, "centre_eV": -3.76, "lower_mark_eV": -8.7, "upper_mark_eV": -0.7}, "Sn 5s": {"electrons_per_atom": 1.4, "centre_eV": -7.63, "lower_mark_eV": -9.5, "upper_mark_eV": -3.0}, "Sn 5p": {"electrons_per_atom": 2.8, "centre_eV": -3.07, "lower_mark_eV": -6.8, "upper_mark_eV": -0.5}}, "states_at_the_fermi_level_per_eV_per_atom": 0.68, "mean_states_per_eV_per_atom_in_ranges_from_the_fermi_level": {"−1.5 to 0 eV": 0.75, "−0.3 to 0 eV": 0.7, "0 to 0.3 eV": 0.6, "0 to 1.5 eV": 0.42}, "shares_at_the_fermi_level_percent": {"Ir 5d": 38, "Sn 5p": 31, "Ba 5d": 17, "In 5p": 4, "Sn 5s": 2, "In 5s": 1, "the rest": 7}, "states_at_the_fermi_level_per_eV_per_atom_of_its_element": {"Ba 5d": 0.59, "Ir 5d": 0.86, "In 5s": 0.057, "In 5p": 0.25, "Sn 5s": 0.038, "Sn 5p": 0.53}}, "structure": {"cell": {"a": 4.689, "c": 11.197}, "sites": [["Ba", "2g", 0, 0.5, 0.2546], ["Ir", "1a", 0, 0, 0], ["Ir", "2g", 0, 0.5, 0.6188], ["In", "1b", 0.5, 0.5, 0], ["Sn", "1c", 0.5, 0.5, 0.5], ["Sn", "1d", 0, 0, 0.5], ["Sn", "2g", 0, 0.5, 0.8569]], "relaxed_in": "r²SCAN", "starting_structure": "a calculated one from the Alexandria database"}, "ground_state": {"method": "r²SCAN", "program": "our DFT code", "energy_above_hull_meV_per_atom": 103, "magnetic_order": "none"}, "notes_on_the_results": {"notes": ["Within 1.5 eV of the Fermi level the density of states, per eV and atom and averaged over about 0.1 eV, is highest (0.97) at −1.40 eV. Within 1.5 eV of the Fermi level it is lowest (0.28) at +1.35 eV."]}, "run_times": {"this_property": ["Our DFT code, r²SCAN single point with density of states, 2 runs (10 atoms, 256 k-points, 1,176-point k-mesh for the density of states): 33 to 89 s each on 16 vCPUs.", "Of these, the runs added for the analysis of the shells (methods run: r²SCAN) used 8.8 vCPU-minutes.", "Of these, the runs added for the analysis of the Fermi level (methods run: r²SCAN) used 24 vCPU-minutes.", "A calculation may also rest on runs that weren't added for it."]}}